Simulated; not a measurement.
{"formula": "Mg2Al3VS8", "space_group": "R-3m", "property": "effective masses", "method": {"name": "r²SCAN without spin–orbit coupling or phonons, as the bare bands' conductivity masses, averaged over each edge's carriers at 300 K", "program": "The DFT code and BoltzTraP2 26.3.1", "known_error": "We have no test on magnets or on bands as narrow as its electrons' and holes', whose masses depend strongly on the functional, and whose real carriers often hop as small polarons."}, "notes": ["A carrier's mass is the harmonic mean over directions.", "The distance to the next band is the least at one k-point, among the states within 0.1 eV of the edge.", "The masses are averaged over magnetic domains.", "The moments are held in their order, which a real crystal may have lost at 300 K. Another order, even of nearly the same energy, can halve or double a heavy mass.", "The remaining notes are on the crystal's structure and ground state.", "r²SCAN can choose the wrong magnetic order, or give one to a crystal that really has none."], "caution": "Some of these results are doubtful; see the notes after them.", "values": {"electron_mass_mₑ": 4.3, "electron_masses_by_direction_mₑ": {"in the ab plane": 8.0, "along c": 2.2}, "electron_density_of_states_mass_mₑ": 6.3, "effective_density_of_conduction_states_at_300_K_per_cm3": 4e+20, "distance_to_the_next_conduction_band_of_its_spin_eV": 0.96, "hole_mass_mₑ": 9.4, "hole_masses_by_direction_mₑ": {"in the ab plane": 8.0, "along c": 14}, "hole_density_of_states_mass_mₑ": 7.3, "effective_density_of_valence_states_at_300_K_per_cm3": 4.9e+20, "distance_to_the_next_valence_band_of_its_spin_eV": 0.0}, "structure": {"cell": {"a": 7.201, "c": 17.758}, "sites": [["Mg", "6c", 0, 0, 0.3744], ["Al", "9d", 0.5, 0, 0.5], ["V", "3a", 0, 0, 0], ["S", "6c", 0, 0, 0.2379], ["S", "18h", 0.1517, 0.8483, 0.0884]], "relaxed_in": "r²SCAN", "starting_structure": "a calculated one from the Materials Project"}, "ground_state": {"method": "r²SCAN", "program": "dft", "energy_above_hull_meV_per_atom": 33, "magnetic_order": "antiferromagnetic"}, "notes_on_the_results": {"notes": ["The gap of these bands, 0.76 eV, is well under HSE06's, 2.38, but HSE06 can overstate the gaps of such compounds, so either may be the nearer.", "The magnetic cell is twice as large as the crystal's primitive cell. That folds the bands, so the next band can be the same one, brought from another wavevector.", "The remaining notes are on the crystal's structure and ground state.", "In its magnetic order, a distortion strains the crystal by up to 0.5% and shifts atoms by up to 0.02 Å, which is averaged out in the structure that is given.", "Without a U, the gap in r²SCAN of a compound with moments on an open d shell can be several times too narrow."]}, "run_times": {"this_property": ["r²SCAN single point with band energies, 5 runs (28 atoms, 72 k-points, spin-polarised): from 27 s (bands at 33 k-points) to 95 s (bands at 320 k-points) on 16 vCPUs (AMD EPYC), summing to 5.6 min.", "BoltzTraP2, band interpolation and Boltzmann transport (28 atoms, 6 bands, 481 irreducible k-points): 5 s on 4 vCPUs (AMD EPYC).", "Together these used 90 vCPU-minutes."]}}